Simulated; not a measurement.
{"formula": "K3NpV2S6", "space_group": "C2/m", "property": "magnetic ground state among collinear orders", "method": {"name": "r²SCAN", "program": "dft", "known_error": "On compounds of Ce, Yb and the actinides in our tests, it told rightly whether a magnet has a net moment or is an antiferromagnet in 29 of 41, and gave moments to 30 of 43 that have no magnetic order."}, "notes": ["The moments are spins alone, and a site's is that within a sphere whose radius is about 0.4 of its atom's shortest bond.", "A label such as S1 counts that element's sites, in the structure's order.", "The values with spin–orbit coupling rest on a further run, with no atom moved and the spins started along c. All the others leave it out. A small change in an actinide's spin doesn't show that the coupling matters little.", "The polarisation is averaged over about 0.1 eV.", "A partly filled 5f shell has several states in r²SCAN, and a calculation can end in one that is up to 0.1 eV per atom above the lowest, with another gap and another ranking of the magnetic orders.", "The moments on neptunium are the spins alone, without the orbital moment, which opposes the spin and is usually as large or larger. The real moments on neptunium, and their order, may be quite different, or they may vanish.", "Without a U, r²SCAN can turn an insulating sulfide or selenide with moments into a metal, as r²SCAN did GaV₄S₈ in our tests, though most such metals had no gap in HSE06 either.", "r²SCAN can give a metal moments that are too large, or that the real one lacks, and can choose the wrong order."], "caution": "Some of these results are doubtful; see the notes after them.", "values": {"magnetic_order": "ferromagnetic", "kind_of_order_is_decided_in_this_method": false, "net_moment_μB_per_formula_unit": 8.0, "magnetisation_T": 0.34, "site_moments_μB": {"Np": 3.13, "V": 2.09, "S1": -0.06, "S2": -0.06}, "spin_polarisation_at_fermi_level_percent": 100, "whole_band_gap_of_the_insulating_spin_eV": 2.87, "with_spin_orbit": {"sizes_of_spin_moments_μB": {"Np": 2.96, "V": 2.1}, "net_spin_moment_μB_per_formula_unit": 7.87}, "without_it_on_the_same_k_points": {"sizes_of_spin_moments_μB": {"Np": 3.13, "V": 2.09}, "net_spin_moment_μB_per_formula_unit": 8.0}, "list_of_orders": [{"order": "parallel spins", "energy_meV_per_magnetic_atom": 0}, {"order": "spins opposed in none of the Np–V pairs at 3.81 Å and all of the V–V pairs at 7.55 Å", "energy_meV_per_magnetic_atom": 0.1}, {"order": "spins opposed in 1/3 of the Np–V pairs at 3.81 Å and half of the V–V pairs at 7.55 Å", "energy_meV_per_magnetic_atom": 26}, {"order": "Np opposed to V (spins opposed in all of the Np–V pairs at 3.81 Å and none of the V–V pairs at 7.55 Å)", "energy_meV_per_magnetic_atom": 55}]}, "structure": {"cell": {"a": 6.599, "b": 11.43, "c": 7.559, "beta": 107}, "sites": [["K", "2a", 0, 0, 0], ["K", "4g", 0, 0.3362, 0], ["Np", "2d", 0, 0.5, 0.5], ["V", "4h", 0, 0.1669, 0.5], ["S", "4i", 0.2094, 0, 0.6885], ["S", "8j", 0.2401, 0.3233, 0.6895]], "relaxed_in": "r²SCAN", "starting_structure": "a calculated one from the Alexandria database"}, "ground_state": {"method": "r²SCAN", "program": "dft", "energy_above_hull_meV_per_atom": 22}, "notes_on_the_results": {"notes": ["By their coarse meshes of k-points, the list's energies can be several meV off.", "The magnetic order is undecided, since the lowest states are too close to rank with confidence. One of them has opposed spins and no net moment, and the values are for another.", "This is the lowest state found from 14 collinear starts. The list's distances and energies, per Np or V atom, are from rougher runs with fewer k-points, on the structure relaxed from parallel spins. With the full k-points, and relaxed only where that promised a gain, the best other state lies 0.1 meV per Np or V atom higher. The list leaves out further states, from +39 up.", "The ground state's Fermi level lies about 0.1 eV below a gap of about 0.7 eV, with 1 hole between them for every 12 atoms. It is a half-metal, with its gap in the minority spin. r²SCAN puts the filled 5f levels of neptunium too high and the empty ones too low, which can close a gap, and then makes its magnetic order and spin polarisation unreliable."]}}